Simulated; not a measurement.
{"material": "amorphous Al₀.₈Ta₀.₂O₁.₇ on Ga₂AsP", "family": "amorphous insulators on silicon, germanium and other cubic channels", "design": {"channel": "Ga2AsP", "host": "Al", "guest": "Ta", "share": 0.2, "nitrogen": 0}, "what": "one periodic stack of amorphous Al₀.₈Ta₀.₂O₁.₇ and Ga₂AsP(001), with two interfaces", "formula": "Al40Ga48Ta10As20O97P20", "method": "A stack is periodic, with two abrupt interfaces on Ga₂AsP(001), and has no native oxide, interlayer, hydrogen or fixed charge. Both of the channel's faces end in Ga. The insulator has just enough extra anions to take the electrons of the faces' cut bonds. The channel is an unstrained, ordered cell of eight atoms, and not a random alloy. The insulator was melted and quenched between the faces by the learned potential PET-MAD, with every mass set to 25 u, under restraints that keep the channel whole, its back bonds free of anions, the anions apart and the film unpolarised. Then r²SCAN relaxed it for up to about eight steps at one k-point, with the channel's inner planes held, and lined up the two sides by the potentials at their atoms. The insulator's edges are medians over 6 cells of the glass alone, which PET-MAD quenched and r²SCAN relaxed. They are from PBE0 with 1/ε∞ of exact exchange, in one snapshot of PET-MAD's zero-point and 300 K vibrations. The channel's edges are HSE06's at r²SCAN's lattice, with the valence edge raised as spin–orbit coupling raises r²SCAN's. The code is our DFT code, but for the channel's lattice and spin–orbit shift and the glass's ε∞, which are VASP's.", "check_against_measurements": {"summary": "This method failed its check, against internal photoemission from one group on 12 channels and photoemission from seven groups on silicon. Between channels, a change in the insulator's conduction edge over the channel's valence edge was 0.68 eV off (root mean square), where 0.5 was allowed and predicting no change gives 0.70. A change of insulator was 0.69 eV off for electrons, against 0.64, and 0.87 for holes, against 0.92. Without silica, both were about twice as far off as predicting no change. Against internal photoemission, the conduction edges of insulators other than silica lay 0.5 eV too low on silicon, on average, and 0.5 eV too high on germanium. Barriers for holes were 0.7 eV too high on average, and Al₂O₃'s and HfO₂'s on silicon 0.9 to 2.3 eV too high. Nine of the alloy channels weren't compared, SiGe among them. The channel's gap, which the barrier for electrons subtracts, is unchecked, as are the density, the permittivity and the bonds.", "properties": {}}, "caveats": ["The potential feels no long-range field, and it sets where the ions near the interface end up, and so the interface's dipole. Melting eight pairs again in r²SCAN moved their mean barriers by up to 0.7 eV, and the standard errors leave that out.", "A stack has a gap if r²SCAN gives it over 0.3 eV at its one k-point. The others are averaged in, and the mean is unsound if they are the majority.", "By our own rule, a cell is partly crystallised if its cations' strongest Bragg peak is over half a perfect crystal's. Glassy ones have 0.15 to 0.4 of it, and some lie between.", "The hybrid's gaps of these glasses can miss those of real films by about 2 eV either way. Silica's is 9.9 eV against a measured 8.9 (Afanas'ev and Stesmans, 2000)."], "this_stack": {"electron_barrier_ev": 1.893, "hole_barrier_ev": 3.384, "r2scan_gap_at_one_k_point_ev": 2.044}, "mean_of_all_stacks": {"electron_barrier_ev": 1.848, "hole_barrier_ev": 3.433, "percent_with_a_gap": 100.0}, "partly_crystallised": false, "strongest_bragg_peak_of_the_cations": 0.226, "mean_atom_of_the_channel_faces": {"bonds_to_insulator_anions": 2.0, "bonds_to_insulator_cations": 0.375, "bonds_along_the_face": 0.0, "share_with_under_four_bonds": 0.0}, "largest_force_left_ev_angstrom": 0.103, "quench_ps": 14.1, "structure_from_learned_potential": {"lattice_angstrom": [[11.115, 0.0, 0.0], [0.0, 11.115, 0.0], [0.0, 0.0, 30.903]], "sites_fractional": [["Ga", 0.0209, 0.027, 0.4457], ["Ga", 0.2413, 0.2418, 0.4521], ["Ga", 0.9958, 0.4782, 0.4493], ["Ga", 0.2603, 0.7748, 0.448], ["Ga", 0.4961, 0.9898, 0.4507], ["Ga", 0.7648, 0.2703, 0.4487], ["Ga", 0.5139, 0.5221, 0.4559], ["Ga", 0.7315, 0.7275, 0.454], ["P", 0.1294, 0.3717, 0.4051], ["As", 0.38, 0.1285, 0.4059], ["P", 0.1257, 0.8824, 0.404], ["As", 0.3771, 0.6282, 0.4068], ["P", 0.6242, 0.3838, 0.4084], ["As", 0.8759, 0.1327, 0.403], ["P", 0.6318, 0.8744, 0.4086], ["As", 0.8764, 0.6225, 0.4072], ["Ga", 0.0076, 0.2533, 0.3585], ["Ga", 0.2499, 0.0049, 0.3597], ["Ga", 0.0045, 0.7505, 0.3611], ["Ga", 0.2488, 0.503, 0.3611], ["Ga", 0.5078, 0.2547, 0.3615], ["Ga", 0.7464, 0.0002, 0.3607], ["Ga", 0.5072, 0.7509, 0.3613], ["Ga", 0.7467, 0.5017, 0.3606], ["P", 0.125, 0.125, 0.3147], ["As", 0.375, 0.375, 0.3147], ["P", 0.125, 0.625, 0.3147], ["As", 0.375, 0.875, 0.3147], ["P", 0.625, 0.125, 0.3147], ["As", 0.875, 0.375, 0.3147], ["P", 0.625, 0.625, 0.3147], ["As", 0.875, 0.875, 0.3147], ["Ga", 0.0044, 0.0, 0.2698], ["Ga", 0.2456, 0.25, 0.2698], ["Ga", 0.0044, 0.5, 0.2698], ["Ga", 0.2456, 0.75, 0.2698], ["Ga", 0.5044, 0.0, 0.2698], ["Ga", 0.7456, 0.25, 0.2698], ["Ga", 0.5044, 0.5, 0.2698], ["Ga", 0.7456, 0.75, 0.2698], ["P", 0.125, 0.375, 0.2248], ["As", 0.375, 0.125, 0.2248], ["P", 0.125, 0.875, 0.2248], ["As", 0.375, 0.625, 0.2248], ["P", 0.625, 0.375, 0.2248], ["As", 0.875, 0.125, 0.2248], ["P", 0.625, 0.875, 0.2248], ["As", 0.875, 0.625, 0.2248], ["Ga", 0.0044, 0.25, 0.1798], ["Ga", 0.2456, 0.0, 0.1798], ["Ga", 0.0044, 0.75, 0.1798], ["Ga", 0.2456, 0.5, 0.1798], ["Ga", 0.5044, 0.25, 0.1798], ["Ga", 0.7456, 0.0, 0.1798], ["Ga", 0.5044, 0.75, 0.1798], ["Ga", 0.7456, 0.5, 0.1798], ["P", 0.125, 0.125, 0.1349], ["As", 0.375, 0.375, 0.1349], ["P", 0.125, 0.625, 0.1349], ["As", 0.375, 0.875, 0.1349], ["P", 0.625, 0.125, 0.1349], ["As", 0.875, 0.375, 0.1349], ["P", 0.625, 0.625, 0.1349], ["As", 0.875, 0.875, 0.1349], ["Ga", 0.0069, 0.0021, 0.0895], ["Ga", 0.2524, 0.249, 0.0899], ["Ga", 0.0025, 0.504, 0.0911], ["Ga", 0.2441, 0.755, 0.0887], ["Ga", 0.5009, 0.0027, 0.0877], ["Ga", 0.7478, 0.2514, 0.0895], ["Ga", 0.5067, 0.4968, 0.0899], ["Ga", 0.7389, 0.7552, 0.0907], ["P", 0.1284, 0.3801, 0.0487], ["As", 0.393, 0.1435, 0.0419], ["P", 0.1327, 0.89, 0.0418], ["As", 0.3795, 0.6265, 0.0473], ["P", 0.6322, 0.3753, 0.0423], ["As", 0.8812, 0.1328, 0.0444], ["P", 0.6193, 0.8742, 0.042], ["As", 0.8772, 0.6381, 0.0482], ["Ga", 0.0295, 0.2468, 0.0028], ["Ga", 0.2493, 0.0371, 0.9985], ["Ga", 0.9748, 0.7928, 0.0048], ["Ga", 0.2656, 0.4843, 0.0057], ["Ga", 0.533, 0.2581, 0.9873], ["Ga", 0.7504, 0.0036, 0.0031], ["Ga", 0.5144, 0.7268, 0.9976], ["Ga", 0.7399, 0.5233, 0.0052], ["O", 0.4717, 0.3637, 0.843], ["Al", 0.2177, 0.2109, 0.5873], ["O", 0.063, 0.1479, 0.5695], ["Al", 0.8987, 0.4877, 0.622], ["O", 0.9144, 0.8203, 0.5705], ["O", 0.5031, 0.2276, 0.7689], ["O", 0.1489, 0.1553, 0.9741], ["O", 0.6016, 0.0239, 0.5981], ["O", 0.9503, 0.2385, 0.6531], ["O", 0.3285, 0.8786, 0.8762], ["Al", 0.4797, 0.2507, 0.6102], ["O", 0.2641, 0.8018, 0.7452], ["Al", 0.3158, 0.653, 0.9241], ["O", 0.6104, 0.6409, 0.4796], ["O", 0.6108, 0.0552, 0.7916], ["O", 0.1835, 0.3723, 0.7267], ["O", 0.5016, 0.0434, 0.5078], ["O", 0.3679, 0.1301, 0.8357], ["Al", 0.5389, 0.383, 0.7893], ["O", 0.807, 0.497, 0.9506], ["O", 0.8099, 0.3327, 0.8908], ["O", 0.0212, 0.872, 0.7444], ["Al", 0.4474, 0.0757, 0.7926], ["Ta", 0.6527, 0.33, 0.8733], ["O", 0.5874, 0.8422, 0.641], ["Al", 0.8074, 0.6926, 0.5528], ["Al", 0.0081, 0.1755, 0.8308], ["Ta", 0.1556, 0.9568, 0.7667], ["O", 0.1274, 0.5734, 0.7811], ["O", 0.3578, 0.6694, 0.8188], ["O", 0.5213, 0.7515, 0.7268], ["O", 0.2097, 0.5746, 0.9587], ["O", 0.3702, 0.8849, 0.4729], ["O", 0.3016, 0.4749, 0.6565], ["O", 0.3716, 0.2513, 0.6999], ["O", 0.77, 0.5453, 0.5306], ["Al", 0.4144, 0.8119, 0.8338], ["O", 0.9713, 0.9959, 0.503], ["O", 0.025, 0.8948, 0.8929], ["Al", 0.1626, 0.8537, 0.8731], ["O", 0.1917, 0.9111, 0.5315], ["O", 0.8152, 0.1582, 0.5736], ["O", 0.2614, 0.5149, 0.5563], ["O", 0.8326, 0.7666, 0.4989], ["Ta", 0.3563, 0.9575, 0.5318], ["O", 0.8814, 0.3664, 0.4763], ["O", 0.7898, 0.4302, 0.6577], ["Al", 0.0806, 0.626, 0.9246], ["O", 0.7385, 0.2674, 0.726], ["O", 0.7692, 0.7377, 0.9063], ["O", 0.6528, 0.7215, 0.5631], ["O", 0.562, 0.9339, 0.9064], ["Al", 0.6316, 0.4703, 0.6451], ["O", 0.5981, 0.5829, 0.684], ["O", 0.5939, 0.5025, 0.5935], ["O", 0.9055, 0.3841, 0.5776], ["O", 0.6334, 0.5184, 0.8805], ["O", 0.0156, 0.7768, 0.66], ["Al", 0.3304, 0.4178, 0.7097], ["O", 0.6274, 0.6221, 0.9732], ["O", 0.78, 0.7667, 0.6917], ["O", 0.1903, 0.7083, 0.8956], ["O", 0.9334, 0.0026, 0.6606], ["Al", 0.7087, 0.5998, 0.9219], ["O", 0.3429, 0.007, 0.9536], ["O", 0.3524, 0.3126, 0.5852], ["O", 0.087, 0.0898, 0.7928], ["Ta", 0.9141, 0.8678, 0.6962], ["O", 0.3216, 0.0475, 0.7504], ["Al", 0.662, 0.056, 0.9151], ["Al", 0.6055, 0.8656, 0.5806], ["Al", 0.9177, 0.4153, 0.9198], ["O", 0.6382, 0.1652, 0.8761], ["O", 0.1383, 0.1226, 0.4745], ["Al", 0.943, 0.2332, 0.5918], ["O", 0.4128, 0.7601, 0.9499], ["O", 0.1679, 0.8688, 0.8171], ["O", 0.7156, 0.9439, 0.5386], ["Al", 0.1146, 0.0517, 0.5273], ["Ta", 0.1816, 0.4917, 0.6157], ["O", 0.6537, 0.1114, 0.9693], ["Al", 0.8639, 0.9036, 0.526], ["Ta", 0.5699, 0.2407, 0.7118], ["O", 0.28, 0.1064, 0.5499], ["O", 0.0189, 0.3227, 0.949], ["O", 0.8551, 0.1451, 0.8084], ["O", 0.4906, 0.4817, 0.5151], ["Ta", 0.3066, 0.0987, 0.6869], ["O", 0.0079, 0.5188, 0.8962], ["O", 0.9761, 0.3286, 0.8148], ["O", 0.4172, 0.1164, 0.6341], ["O", 0.3983, 0.9447, 0.6843], ["Ta", 0.6706, 0.1195, 0.5467], ["Al", 0.4007, 0.3966, 0.9233], ["Al", 0.1494, 0.6043, 0.53], ["O", 0.8054, 0.9687, 0.7371], ["O", 0.1901, 0.1412, 0.6396], ["Al", 0.1425, 0.235, 0.9223], ["Al", 0.9927, 0.7303, 0.608], ["Al", 0.5082, 0.5853, 0.7362], ["O", 0.5487, 0.5459, 0.7929], ["O", 0.4028, 0.5429, 0.8981], ["Al", 0.8867, 0.4452, 0.5258], ["O", 0.2977, 0.333, 0.494], ["O", 0.6946, 0.3459, 0.8095], ["Al", 0.5251, 0.9936, 0.6479], ["Al", 0.3281, 0.2744, 0.8458], ["O", 0.0377, 0.5077, 0.6476], ["O", 0.7813, 0.9622, 0.9014], ["O", 0.1131, 0.6489, 0.5846], ["O", 0.9349, 0.3646, 0.7405], ["Al", 0.0459, 0.1098, 0.6643], ["Al", 0.3641, 0.4031, 0.5366], ["O", 0.5444, 0.7432, 0.859], ["O", 0.4455, 0.9076, 0.791], ["O", 0.9862, 0.7261, 0.9513], ["O", 0.1906, 0.6828, 0.4867], ["O", 0.564, 0.3223, 0.6541], ["Al", 0.6276, 0.742, 0.6822], ["O", 0.8687, 0.6278, 0.602], ["O", 0.8666, 0.9021, 0.9784], ["O", 0.0224, 0.5197, 0.5094], ["O", 0.2824, 0.3036, 0.9019], ["O", 0.5751, 0.2451, 0.5667], ["O", 0.3785, 0.388, 0.9796], ["O", 0.1394, 0.0595, 0.7072], ["O", 0.5457, 0.3256, 0.9296], ["Al", 0.8942, 0.8551, 0.9207], ["Al", 0.8357, 0.2988, 0.7833], ["O", 0.7466, 0.8634, 0.8252], ["Al", 0.262, 0.6576, 0.7722], ["Al", 0.6744, 0.8378, 0.8761], ["Al", 0.4084, 0.863, 0.736], ["O", 0.3463, 0.565, 0.7363], ["Ta", 0.7615, 0.0012, 0.7925], ["Al", 0.6096, 0.5697, 0.5425], ["Ta", 0.102, 0.4093, 0.7769], ["Al", 0.8624, 0.324, 0.692], ["O", 0.0756, 0.1702, 0.8795], ["O", 0.5031, 0.4142, 0.7308], ["O", 0.1295, 0.3427, 0.5983], ["O", 0.7037, 0.1768, 0.4906], ["O", 0.5822, 0.0861, 0.6925], ["O", 0.2212, 0.3491, 0.813], ["Al", 0.414, 0.9057, 0.9225], ["O", 0.4428, 0.8638, 0.5692], ["Al", 0.5017, 0.5871, 0.8481]]}, "structure_after_r2scan": {"lattice_angstrom": [[11.115, 0.0, 0.0], [0.0, 11.115, 0.0], [0.0, 0.0, 30.903]], "sites_fractional": [["Ga", 0.012, 0.0155, 0.4446], ["Ga", 0.2321, 0.2307, 0.4517], ["Ga", 0.989, 0.4695, 0.4491], ["Ga", 0.2508, 0.7629, 0.4477], ["Ga", 0.4882, 0.9794, 0.4493], ["Ga", 0.7567, 0.2586, 0.4475], ["Ga", 0.5074, 0.5119, 0.4546], ["Ga", 0.7247, 0.7166, 0.4527], ["P", 0.1252, 0.3661, 0.405], ["As", 0.3754, 0.1226, 0.4059], ["P", 0.1208, 0.8751, 0.4032], ["As", 0.3729, 0.6222, 0.4061], ["P", 0.6196, 0.3768, 0.4075], ["As", 0.8719, 0.1261, 0.402], ["P", 0.6283, 0.8684, 0.4082], ["As", 0.8736, 0.6161, 0.4068], ["Ga", 0.0042, 0.2493, 0.3584], ["Ga", 0.2456, 0.0004, 0.3597], ["Ga", 0.0004, 0.7454, 0.3605], ["Ga", 0.2444, 0.4988, 0.3609], ["Ga", 0.5035, 0.2495, 0.3611], ["Ga", 0.7419, 0.9957, 0.3602], ["Ga", 0.5037, 0.7465, 0.3611], ["Ga", 0.7429, 0.4973, 0.3605], ["P", 0.125, 0.125, 0.3147], ["As", 0.375, 0.375, 0.3147], ["P", 0.125, 0.625, 0.3147], ["As", 0.375, 0.875, 0.3147], ["P", 0.625, 0.125, 0.3147], ["As", 0.875, 0.375, 0.3147], ["P", 0.625, 0.625, 0.3147], ["As", 0.875, 0.875, 0.3147], ["Ga", 0.0044, 0.0, 0.2698], ["Ga", 0.2456, 0.25, 0.2698], ["Ga", 0.0044, 0.5, 0.2698], ["Ga", 0.2456, 0.75, 0.2698], ["Ga", 0.5044, 0.0, 0.2698], ["Ga", 0.7456, 0.25, 0.2698], ["Ga", 0.5044, 0.5, 0.2698], ["Ga", 0.7456, 0.75, 0.2698], ["P", 0.125, 0.375, 0.2248], ["As", 0.375, 0.125, 0.2248], ["P", 0.125, 0.875, 0.2248], ["As", 0.375, 0.625, 0.2248], ["P", 0.625, 0.375, 0.2248], ["As", 0.875, 0.125, 0.2248], ["P", 0.625, 0.875, 0.2248], ["As", 0.875, 0.625, 0.2248], ["Ga", 0.0044, 0.25, 0.1798], ["Ga", 0.2456, 0.0, 0.1798], ["Ga", 0.0044, 0.75, 0.1798], ["Ga", 0.2456, 0.5, 0.1798], ["Ga", 0.5044, 0.25, 0.1798], ["Ga", 0.7456, 0.0, 0.1798], ["Ga", 0.5044, 0.75, 0.1798], ["Ga", 0.7456, 0.5, 0.1798], ["P", 0.125, 0.125, 0.1349], ["As", 0.375, 0.375, 0.1349], ["P", 0.125, 0.625, 0.1349], ["As", 0.375, 0.875, 0.1349], ["P", 0.625, 0.125, 0.1349], ["As", 0.875, 0.375, 0.1349], ["P", 0.625, 0.625, 0.1349], ["As", 0.875, 0.875, 0.1349], ["Ga", 0.006, 0.0015, 0.0893], ["Ga", 0.2512, 0.2476, 0.0899], ["Ga", 0.0025, 0.503, 0.0911], ["Ga", 0.2426, 0.7546, 0.0887], ["Ga", 0.5036, 0.001, 0.0873], ["Ga", 0.7468, 0.2493, 0.0892], ["Ga", 0.5054, 0.4989, 0.0904], ["Ga", 0.7395, 0.7528, 0.0902], ["P", 0.1228, 0.3738, 0.0481], ["As", 0.3874, 0.1384, 0.0411], ["P", 0.1282, 0.8849, 0.0408], ["As", 0.3746, 0.6232, 0.0466], ["P", 0.6273, 0.3763, 0.0428], ["As", 0.8763, 0.126, 0.0437], ["P", 0.6176, 0.868, 0.0414], ["As", 0.8761, 0.6334, 0.047], ["Ga", 0.0236, 0.238, 0.0023], ["Ga", 0.2442, 0.0286, 0.9973], ["Ga", 0.9718, 0.7857, 0.0022], ["Ga", 0.2561, 0.482, 0.0057], ["Ga", 0.5003, 0.281, 0.9907], ["Ga", 0.7504, 0.9931, 0.0009], ["Ga", 0.5089, 0.7215, 0.9962], ["Ga", 0.736, 0.5204, 0.0044], ["O", 0.4583, 0.344, 0.8428], ["Al", 0.2061, 0.195, 0.586], ["O", 0.0514, 0.1292, 0.5685], ["Al", 0.8877, 0.4676, 0.6205], ["O", 0.9025, 0.8048, 0.5704], ["O", 0.4869, 0.21, 0.7682], ["O", 0.1422, 0.146, 0.9734], ["O", 0.5871, 0.0036, 0.596], ["O", 0.9368, 0.2185, 0.6515], ["O", 0.3185, 0.8613, 0.8748], ["Al", 0.4689, 0.2306, 0.6092], ["O", 0.2496, 0.7827, 0.7428], ["Al", 0.3062, 0.6424, 0.9223], ["O", 0.6027, 0.6307, 0.4773], ["O", 0.5967, 0.0364, 0.7881], ["O", 0.1711, 0.3512, 0.7258], ["O", 0.4913, 0.0301, 0.5071], ["O", 0.3554, 0.1094, 0.8349], ["Al", 0.5263, 0.3639, 0.7891], ["O", 0.797, 0.4852, 0.9496], ["O", 0.7975, 0.3189, 0.8902], ["O", 0.0064, 0.8534, 0.7436], ["Al", 0.4331, 0.0575, 0.791], ["Ta", 0.6399, 0.3139, 0.8735], ["O", 0.5724, 0.8221, 0.6396], ["Al", 0.7979, 0.6752, 0.5511], ["Al", 0.994, 0.1566, 0.8298], ["Ta", 0.1423, 0.9386, 0.7651], ["O", 0.1159, 0.5531, 0.7798], ["O", 0.3464, 0.6543, 0.8164], ["O", 0.5082, 0.7313, 0.7253], ["O", 0.2004, 0.5652, 0.9575], ["O", 0.3632, 0.8734, 0.4707], ["O", 0.2905, 0.4545, 0.6552], ["O", 0.359, 0.233, 0.6981], ["O", 0.7587, 0.5273, 0.5291], ["Al", 0.4027, 0.7956, 0.8319], ["O", 0.9615, 0.9798, 0.5015], ["O", 0.0163, 0.8793, 0.8909], ["Al", 0.1531, 0.8369, 0.8714], ["O", 0.1827, 0.8936, 0.5267], ["O", 0.8044, 0.1353, 0.5709], ["O", 0.2552, 0.5017, 0.5556], ["O", 0.8256, 0.7502, 0.4984], ["Ta", 0.347, 0.9415, 0.5302], ["O", 0.8733, 0.3552, 0.4742], ["O", 0.7783, 0.4107, 0.6564], ["Al", 0.0706, 0.6105, 0.923], ["O", 0.7256, 0.249, 0.725], ["O", 0.76, 0.7221, 0.9036], ["O", 0.6432, 0.7031, 0.5621], ["O", 0.5536, 0.9181, 0.9034], ["Al", 0.6199, 0.4498, 0.6444], ["O", 0.5866, 0.5628, 0.6831], ["O", 0.5824, 0.4836, 0.593], ["O", 0.8922, 0.3633, 0.5763], ["O", 0.6215, 0.5048, 0.8793], ["O", 0.0038, 0.7577, 0.659], ["Al", 0.3169, 0.399, 0.7086], ["O", 0.6218, 0.6159, 0.9722], ["O", 0.7668, 0.7476, 0.6897], ["O", 0.1793, 0.6914, 0.8932], ["O", 0.9207, 0.9829, 0.6588], ["Al", 0.6981, 0.5862, 0.9205], ["O", 0.3334, 0.9931, 0.952], ["O", 0.3436, 0.2943, 0.5837], ["O", 0.0719, 0.0714, 0.7909], ["Ta", 0.9009, 0.8489, 0.6948], ["O", 0.3065, 0.0336, 0.7488], ["Al", 0.6574, 0.0376, 0.9128], ["Al", 0.592, 0.8461, 0.5791], ["Al", 0.9061, 0.4015, 0.9188], ["O", 0.626, 0.1497, 0.875], ["O", 0.1284, 0.1107, 0.4732], ["Al", 0.9291, 0.2124, 0.5901], ["O", 0.4048, 0.7479, 0.948], ["O", 0.1567, 0.8509, 0.8154], ["O", 0.7032, 0.9252, 0.5362], ["Al", 0.1056, 0.0359, 0.5257], ["Ta", 0.1718, 0.4753, 0.6143], ["O", 0.6616, 0.0886, 0.9657], ["Al", 0.8546, 0.8879, 0.5255], ["Ta", 0.5568, 0.2213, 0.7112], ["O", 0.2668, 0.0889, 0.5486], ["O", 0.0081, 0.309, 0.9478], ["O", 0.8417, 0.1272, 0.8066], ["O", 0.483, 0.4678, 0.5136], ["Ta", 0.2938, 0.0806, 0.6855], ["O", 0.9975, 0.5032, 0.8946], ["O", 0.9629, 0.3103, 0.8141], ["O", 0.4039, 0.0965, 0.6323], ["O", 0.3848, 0.9257, 0.683], ["Ta", 0.6584, 0.1004, 0.544], ["Al", 0.388, 0.3852, 0.9192], ["Al", 0.1416, 0.5888, 0.5289], ["O", 0.791, 0.952, 0.7346], ["O", 0.1774, 0.1261, 0.6384], ["Al", 0.1297, 0.2206, 0.9211], ["Al", 0.9813, 0.7122, 0.6068], ["Al", 0.496, 0.5651, 0.7353], ["O", 0.5353, 0.5266, 0.7919], ["O", 0.3904, 0.5315, 0.8954], ["Al", 0.877, 0.4285, 0.5248], ["O", 0.2871, 0.3209, 0.4939], ["O", 0.6815, 0.3293, 0.8089], ["Al", 0.5116, 0.9742, 0.6462], ["Al", 0.3152, 0.2536, 0.845], ["O", 0.0267, 0.4877, 0.6458], ["O", 0.7737, 0.944, 0.8953], ["O", 0.1029, 0.6336, 0.5832], ["O", 0.9224, 0.3442, 0.7393], ["Al", 0.0334, 0.0902, 0.6625], ["Al", 0.3568, 0.3891, 0.5361], ["O", 0.5338, 0.7283, 0.8562], ["O", 0.4292, 0.8902, 0.7885], ["O", 0.9766, 0.7109, 0.9496], ["O", 0.1803, 0.6609, 0.4834], ["O", 0.5517, 0.3025, 0.6534], ["Al", 0.6142, 0.722, 0.6808], ["O", 0.8601, 0.6075, 0.5996], ["O", 0.8639, 0.8918, 0.9751], ["O", 0.0128, 0.5047, 0.5096], ["O", 0.2702, 0.2881, 0.9006], ["O", 0.5663, 0.2257, 0.5662], ["O", 0.367, 0.3858, 0.9768], ["O", 0.1269, 0.0356, 0.7045], ["O", 0.5323, 0.316, 0.9291], ["Al", 0.8848, 0.8391, 0.918], ["Al", 0.8224, 0.2811, 0.7827], ["O", 0.7322, 0.8421, 0.8206], ["Al", 0.2489, 0.6391, 0.7705], ["Al", 0.6655, 0.8217, 0.8728], ["Al", 0.3946, 0.8414, 0.7339], ["O", 0.3339, 0.5461, 0.7348], ["Ta", 0.748, 0.983, 0.7903], ["Al", 0.6005, 0.5519, 0.5424], ["Ta", 0.0896, 0.3892, 0.776], ["Al", 0.8496, 0.3042, 0.691], ["O", 0.0643, 0.1544, 0.8781], ["O", 0.491, 0.3946, 0.7299], ["O", 0.1199, 0.3283, 0.5946], ["O", 0.6929, 0.1617, 0.4883], ["O", 0.5682, 0.0679, 0.6906], ["O", 0.2096, 0.3277, 0.8118], ["Al", 0.4059, 0.8936, 0.9205], ["O", 0.4302, 0.8419, 0.5665], ["Al", 0.4915, 0.5732, 0.8464]]}, "definitions": "The barrier for holes is the channel's valence edge less the insulator's, and that for electrons is the insulator's conduction edge less the channel's. By our own rule, the glass's valence edge passes over one filled level for every 20 anions, which in oxides usually puts it 0.2 to 0.7 eV under the highest, and with nitrogen can put it further. Its conduction edge passes over up to as many empty levels that are spread over fewer than ten atoms.", "run_times": ["r²SCAN and HSE06 on the channel's crystal in our DFT code (8 atoms): 49 s on 16 vCPUs (AMD EPYC).", "melt, quench and vibrations of the glass with PET-MAD, 6 runs (119 atoms): 1,177 to 2,408 s each on 4 vCPUs (AMD EPYC, Intel Xeon).", "r²SCAN relaxation of the glass in our DFT code, 6 runs (119 atoms): 113 to 443 s each on 16 vCPUs (AMD EPYC, Intel Xeon).", "levels of the glass in our DFT code, once with HSE06 and twice with dielectric-dependent PBE0, 6 runs (119 atoms): 193 to 352 s each on 16 vCPUs (AMD EPYC, Intel Xeon).", "melt and quench of the insulator on the channel with PET-MAD, 10 runs (235 atoms): 700 to 1,373 s each on 16 vCPUs (AMD EPYC, Intel Xeon).", "r²SCAN relaxation of the stack in our DFT code, 10 runs (235 atoms): 227 to 734 s each on 16 vCPUs (Intel Xeon)."]}